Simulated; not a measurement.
{"formula": "C2H4LiO5P", "space_group": "P2_1/c", "property": "surface energy and band edges", "of": {"face": "(0 2 1)", "termination": "half a plane of H, with LiO at 0.34 Å beneath it as cut"}, "method": {"name": "r²SCAN+rVV10 on a slab, with HSE06 for the band edges that are marked so", "program": "dft", "known_error": "In our tests on ten faces, ionisation energies were on average 0.4 eV off in HSE06 and 0.8 in r²SCAN, and up to 1.1 and 1.7 too low (MgO), and seven faces' affinities 0.3 and 0.4 eV off on average, and up to 0.9 and 1.2; the surface energy is untested."}, "notes": ["The band edges are the crystal's own, and leave out the face's states in the gap.", "The cut leaves half of one plane on each side, and a face that ends in a whole plane can have very different values.", "The cut breaks 3.5 Li–O (1.91 to 1.97 Å) and 1.7 H–O (1.02 Å) bonds per nm², besides 1.7 H···O (1.60 Å) hydrogen bonds, for the two new faces together.", "The slab is bare and stoichiometric. A learned potential (PET-OMat) chose its cut and starting positions, from which r²SCAN+rVV10 relaxed it, with its middle held. A reconstruction may have been missed.", "The remaining notes are on the crystal's structure and ground state.", "The gap in r²SCAN+rVV10 is typically 20 to 30% too narrow, by our tests."], "values": {"surface_energy_J_per_m2": 0.37, "ionisation_energy_eV": 7.23, "electron_affinity_eV": 1.54, "ionisation_energy_hse06_eV": 8.1, "electron_affinity_hse06_eV": 1.07, "gap_at_face_eV": 5.32, "filled_surface_states_above_valence_top_eV": 0.2, "empty_surface_states_below_conduction_bottom_eV": 0.17, "tensile_surface_stress_averaged_over_directions_N_per_m": 0.1, "outer_atoms_move_out_from_slab_middle_A": {"H": -0.18}}, "structure": {"cell": {"a": 6.393, "b": 10.513, "c": 7.283, "beta": 94.64}, "sites": [["Li", "4e", 0.0995, 0.1774, 0.4302], ["H", "4e", 0.0904, 0.0968, 0.0838], ["H", "4e", 0.2788, 0.5516, 0.1042], ["H", "4e", 0.3887, 0.7362, 0.6534], ["H", "4e", 0.4063, 0.5925, 0.5286], ["C", "4e", 0.3898, 0.633, 0.6649], ["C", "4e", 0.4347, 0.094, 0.699], ["P", "4e", 0.1369, 0.5848, 0.7383], ["O", "4e", 0.0318, 0.1473, 0.8883], ["O", "4e", 0.1229, 0.0654, 0.2152], ["O", "4e", 0.1305, 0.6124, 0.9406], ["O", "4e", 0.3538, 0.167, 0.5834], ["O", "4e", 0.3822, 0.5269, 0.2106]], "relaxed_in": "r²SCAN+rVV10", "starting_structure": "a measured one from the Crystallography Open Database", "slab": {"atoms": 260, "thickness_A": 21.3, "surface_cell": {"a": 6.39, "b": 17.96, "gamma": 93.8}}}, "ground_state": {"method": "r²SCAN+rVV10", "program": "dft", "energy_above_hull_meV_per_atom": 110, "magnetic_order": "none"}, "notes_on_the_results": {"notes": ["Relaxing forms new H–O bonds of 0.97 Å in place of severed ones.", "Another cut of this face gives 0.37 J/m².", "Some cuts of the crystal, or forms of them, were left out for a molecule that they have, so a lower one may have been missed. A crystal with a scheduled precursor beside another sort of molecule isn't calculated here, since that molecule could be a reagent, and Schedule 2B of the Chemical Weapons Convention lists the precursor as one for chemical weapons."]}, "run_times": {"this_property": ["The learned potential PET-OMat, first guess at the structure, which DFT may not use (52 atoms): 15 s on 4 vCPUs (Intel Xeon).", "The learned potential PET-OMat, screening and relaxations of candidate slabs, 5 runs: from 11 s (at most 128 atoms) to 21 min (at most 200 atoms, 7 faces) on 16 vCPUs (AMD EPYC), summing to 52 min.", "r²SCAN+rVV10 relaxation in a fixed cell, 10 runs (cell with vacuum): from 21 s (52 atoms, 9 k-points, 7 steps) to 98 s (156 atoms, 6 k-points, 10 steps) on 16 vCPUs, summing to 10 min.", "r²SCAN+rVV10 single point, 17 runs: from 7 s (52 atoms, 36 k-points) to 1.8 min (260 atoms, 8 k-points, cell with vacuum) on 16 vCPUs (AMD EPYC), summing to 9.4 min.", "r²SCAN+rVV10 single point (52 atoms, 4 k-points, cell with vacuum): 23 s on 4 vCPUs (AMD EPYC).", "r²SCAN+rVV10 single point with band energies, 7 runs: from 4 s (52 atoms, 12 k-points, bands at 1 k-point) to 3.6 min (260 atoms, 8 k-points, bands at 17 k-points, cell with vacuum) on 16 vCPUs, summing to 11 min.", "HSE06 single point with band energies (52 atoms, 12 k-points, bands at 2 k-points): 19 s on 16 vCPUs (AMD EPYC).", "HSE06 single point, 5 runs (cell with vacuum): from 21 s (52 atoms, 4 k-points) to 78 s (156 atoms, 2 k-points) on 16 vCPUs (AMD EPYC), summing to 5.2 min.", "Together these used 23 vCPU-hours.", "These runs were for 5 cuts of its faces together."]}}